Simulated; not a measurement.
{"formula": "Sc2MgGa", "space_group": "Fm-3m", "property": "plasma frequency and Fermi velocity", "method": {"name": "r²SCAN", "program": "The DFT code and BoltzTraP2 26.3.1", "known_error": "In our tests on 28 metals, its plasma frequencies missed the measured ones by 13% in the median and were mostly too high, most of all in the magnets Fe and FeSn, at 1.7 and 2.6 times the measured."}, "notes": ["BoltzTraP2 interpolated the bands from 104 irreducible k-points. The sums over the Fermi surface are at 300 K, without spin–orbit coupling. The plasma frequency is Drude's, unscreened. All electrons are taken to have one mean free path λ, which isn't calculated. Correlations that make electrons heavier are left out."], "values": {"plasma_frequency_eV": 3.01, "rms_fermi_velocity_1e5_m_per_s": 3.24, "resistivity_times_mean_free_path_1e-16_ohm_m2": 18.5}, "structure": {"cell": {"a": 6.862}, "sites": [["Sc", "8c", 0.25, 0.25, 0.25], ["Mg", "4a", 0, 0, 0], ["Ga", "4b", 0.5, 0.5, 0.5]], "relaxed_in": "r²SCAN", "starting_structure": "a calculated one from the Materials Project"}, "ground_state": {"method": "r²SCAN", "program": "dft", "energy_above_hull_meV_per_atom": 47, "magnetic_order": "none"}, "notes_on_the_results": {"notes": ["On their own k-mesh, these sums have 0.67 states per eV and atom at the Fermi level."]}, "run_times": {"this_property": ["r²SCAN single point with band energies, 3 runs (4 atoms, 8×8×8 k-mesh): from 7 s (bands at 45 k-points) to 10 s (bands at 320 k-points) on 4 vCPUs (AMD EPYC), summing to 25 s.", "BoltzTraP2, band interpolation and Boltzmann transport, 2 runs (4 atoms, 3 bands): 5 s (45 irreducible k-points) and 5 s (104 irreducible k-points) on 4 vCPUs (AMD EPYC).", "Together these used 2.3 vCPU-minutes."]}}